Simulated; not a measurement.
{"formula": "Fe3NiRh6", "space_group": "P2_1/m", "property": "magnetic ground state among collinear orders", "method": {"name": "r²SCAN", "program": "dft", "known_error": "On metals of V to Ni other than oxides and halides in our tests, it told rightly whether a magnet has a net moment or is an antiferromagnet in 82 of 96, made strong magnets' net moments 14% too large on average, and gave moments to 13 of 22 that have no magnetic order. Its competing phases and elements may have used any of our builds. Put on one zero, their energies agreed within 0.13 meV per atom in nine of ten, but about one magnetic run in fifty ended in another state."}, "notes": ["The moments are spins alone, and a site's is that within a sphere whose radius is about 0.4 of its atom's shortest bond.", "A label such as Fe1 counts that element's sites, in the structure's order.", "r²SCAN puts the magnetic metals Cr, Fe and Co too low in energy beside many of their compounds, so one that has been made can seem unstable, most of all where that element is among its competing phases.", "Plain r²SCAN's moments in the antiferromagnetic metals that we tested were about right where the measured ones are large, but 1 to 2 μB too high where those are about 2 μB or less. Plain r²SCAN also gives moments, small or large, to many metals that have no magnetic order."], "caution": "Some of these results are doubtful; see the notes after them.", "values": {"magnetic_order": "antiferromagnetic", "kind_of_order_is_decided_in_this_method": true, "net_moment_μB_per_formula_unit": 0.0, "site_moments_μB": {"Fe1": [3.3, -3.3], "Fe2": [3.33, -3.33], "Fe3": [3.35, -3.35], "Ni": [0.84, -0.84], "Rh1": [0.64, -0.64], "Rh2": [0.46, -0.46], "Rh3": [0.27, -0.27], "Rh4": [0.17, -0.17], "Rh5": [0.32, -0.32], "Rh6": [0.65, -0.65]}, "list_of_orders": [{"order": "the ground state's order (spins opposed in none of the Fe1–Fe2 pairs at 2.76 Å, all of the Fe3–Fe3 pairs at 3.47 Å, none of the Fe1–Fe2 pairs at 3.56 Å and all of the Fe2–Fe2 pairs at 3.80 Å)", "energy_meV_per_magnetic_atom": -19.8}, {"order": "spins opposed in none of the Fe1–Fe2 pairs at 2.76 Å, none of the Fe3–Fe3 pairs at 3.47 Å, none of the Fe1–Fe2 pairs at 3.56 Å and all of the Fe2–Fe2 pairs at 3.80 Å", "energy_meV_per_magnetic_atom": -11.3}, {"order": "spins opposed in all of the Fe1–Fe2 pairs at 2.76 Å, none of the Fe3–Fe3 pairs at 3.47 Å, all of the Fe1–Fe2 pairs at 3.56 Å and none of the Fe2–Fe2 pairs at 3.80 Å", "energy_meV_per_magnetic_atom": -10.9}, {"order": "parallel spins", "energy_meV_per_magnetic_atom": 0}]}, "structure": {"cell": {"a": 7.093, "b": 4.289, "c": 9.3, "beta": 111.34}, "sites": [["Fe", "2e", 0.0874, 0.25, 0.2263], ["Fe", "2e", 0.2959, 0.25, 0.0263], ["Fe", "2e", 0.6845, 0.25, 0.6255], ["Ni", "2e", 0.8957, 0.25, 0.4307], ["Rh", "2e", 0.0819, 0.25, 0.7205], ["Rh", "2e", 0.2804, 0.25, 0.5218], ["Rh", "2e", 0.4946, 0.25, 0.3295], ["Rh", "2e", 0.4934, 0.25, 0.8315], ["Rh", "2e", 0.7026, 0.25, 0.1344], ["Rh", "2e", 0.8875, 0.25, 0.9258]], "relaxed_in": "r²SCAN", "starting_structure": "a calculated one from the Alexandria database"}, "ground_state": {"method": "r²SCAN", "program": "dft", "energy_above_hull_meV_per_atom": 69}, "notes_on_the_results": {"notes": ["By their coarse meshes of k-points, the list's energies can be several meV off.", "Spins are parallel out to 2.77 Å, and opposed in all of the Fe3–Fe3 pairs at 3.53 Å and in none of the Fe1–Fe2 pairs at 3.59 Å.", "This is the lowest state found from 42 collinear starts. The list's distances and energies, per Fe or Ni atom, are from rougher runs with fewer k-points, on the structure relaxed from parallel spins. With the two compared states relaxed and with the full k-points, this state lies 22 meV per Fe or Ni atom below parallel spins. The list leaves out further states, from −10.9 up."]}}